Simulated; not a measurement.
{"formula": "C17H16N2", "space_group": "I4_1", "property": "relaxed structure and formation energy", "method": {"name": "r²SCAN+rVV10", "program": "dft", "known_error": "On molecular and organic crystals with hydrogen in our tests, none with a Hubbard U, it put 14 formation energies 0.1 eV per atom below their measured enthalpies, and made volumes 5% too small, on average. Its competing phases and elements may have used any of our builds. Put on one zero, their energies agreed within 0.13 meV per atom in nine of ten, but about one magnetic run in fifty ended in another state."}, "notes": ["The hull is built from a list of measured and predicted phases of these elements, in the same method. Most of those were relaxed by a learned potential and then loosely by DFT, which in a few left the potential's cell as it was.", "The formation energy leaves out zero-point energy, which matters with so much hydrogen.", "The cohesive energy is relative to free atoms, and not to free molecules.", "An organic compound can lie far above the hull and still keep, since its bonds change only over high barriers.", "The groups are judged by their atoms' distances, and leave out bonds to metals.", "A label such as C1 counts that element's sites, in the structure's order.", "The formation energy is relative to graphite, H₂ molecules and N₂ molecules.", "Our list of phases has no other structure of this formula, so none was compared.", "In a crystal of molecules, the gap in r²SCAN+rVV10 was typically 35 to 45% narrower than by G₀W₀ in our tests."], "structure": {"cell": {"a": 10.194, "c": 13.411}, "sites": [["C", "4a", 0, 0, 0], ["C", "8b", 0.0052, 0.6595, 0.4913], ["C", "8b", 0.0054, 0.1712, 0.6536], ["C", "8b", 0.0059, 0.5731, 0.404], ["C", "8b", 0.0119, 0.1235, 0.936], ["C", "8b", 0.08, 0.8547, 0.575], ["C", "8b", 0.0807, 0.366, 0.5703], ["C", "8b", 0.0853, 0.7707, 0.4938], ["C", "8b", 0.0863, 0.2808, 0.651], ["H", "8b", 0.009, 0.1056, 0.7171], ["H", "8b", 0.0195, 0.21, 0.9837], ["H", "8b", 0.075, 0.8665, 0.8893], ["H", "8b", 0.0503, 0.1462, 0.3173], ["H", "8b", 0.0997, 0.1181, 0.8896], ["H", "8b", 0.0585, 0.6412, 0.8264], ["H", "8b", 0.151, 0.7903, 0.432], ["H", "8b", 0.1539, 0.3007, 0.7117], ["N", "8b", 0.0109, 0.6154, 0.3137]], "relaxed_in": "r²SCAN+rVV10", "before_relaxation": {"source": "a measured one from the Crystallography Open Database", "space_group": "I4_1", "cell": {"a": 10.64, "c": 13.838}, "sites": [["C", "4a", 0, 0, 0], ["C", "8b", 0.0034, 0.6548, 0.4848], ["C", "8b", 0.0048, 0.1808, 0.6387], ["C", "8b", 0.0047, 0.5696, 0.3998], ["C", "8b", 0.0121, 0.1395, 0.9478], ["C", "8b", 0.0749, 0.8409, 0.5623], ["C", "8b", 0.0791, 0.3668, 0.5608], ["C", "8b", 0.0797, 0.7601, 0.4859], ["C", "8b", 0.0822, 0.2844, 0.6372], ["H", "8b", 0.0063, 0.1259, 0.6911], ["H", "8b", 0.0167, 0.2035, 0.9966], ["H", "8b", 0.0601, 0.846, 0.9078], ["H", "8b", 0.0635, 0.1318, 0.31], ["H", "8b", 0.0867, 0.142, 0.9089], ["H", "8b", 0.0883, 0.6262, 0.8126], ["H", "8b", 0.1341, 0.7757, 0.4347], ["H", "8b", 0.1371, 0.2988, 0.6883], ["N", "8b", 0.007, 0.6121, 0.3136]]}}, "values": {"formation_energy_eV_per_atom": -0.002, "energy_above_hull_meV_per_atom": 173, "cohesive_energy_eV_per_atom": 5.09, "band_gap_eV": 3.41, "gap_is_direct": true, "least_direct_gap_eV": 3.41, "density_g_per_cm3": 1.18, "volume_Å3_per_atom": 9.96, "magnetic_order": "none", "covalent_groups_of_non_metals_per_formula_unit": {"C17H16N2": 1}, "dimensions_of_bonding": 0, "is_polar": true, "nearest_neighbours_Å": {"C–H": 1.08, "C–N": 1.29, "C–C": 1.39}, "neighbours": {"C1": "2 N at 1.46 Å and 2 C at 1.53 Å", "C2": "3 C (2 at 1.40 and 1 at 1.47 Å)", "C3, C6, C7, C8 and C9": "1 H at 1.08 to 1.09 Å and 2 C at 1.39 to 1.40 Å (C–C–C 120°)", "C4": "1 N at 1.29 Å and 2 C at 1.47 and 1.50 Å", "C5": "3 H at 1.09 Å and 1 C at 1.53 Å", "H1, H2, H3, H4, H5, H6, H7 and H8": "1 C at 1.08 to 1.09 Å", "N": "2 C at 1.29 and 1.46 Å (106° apart)"}, "lowest_mixture_of_other_formulas": [{"formula": "C", "share_of_atoms": 0.414}, {"formula": "CH4", "space_group": "I-43m", "share_of_atoms": 0.357, "formation_energy_eV_per_atom": -0.258, "structure_is_from": "the Materials Project"}, {"formula": "NH3", "space_group": "P2_13", "share_of_atoms": 0.229, "formation_energy_eV_per_atom": -0.365, "structure_is_from": "the Materials Project"}], "energy_above_that_mixture_meV_per_atom": 173}, "measured": ["Measured at 284 K: a = 10.640 Å and c = 13.838 Å (Boominathan et al., New J. Chem., 2015; COD 7054992). The relaxed volume is 11.0% smaller. In the measured cell, the relaxed fractional coordinates put every atom but H within 0.30 Å of its measured place, and every H within 0.46 Å. A measured place of H is often rough, above all where it was found with X-rays, which hardly see H and put it too near the atom that it is bonded to. One C atom's 2 nearest C in the measured crystal lie at a mean of 1.66 Å, and in the relaxed one the same atoms lie at a mean of 1.53 Å. Either the calculation or the measurement may be at fault, since published coordinates are often much less sure than the cell."], "notes_on_the_results": {"notes": ["DFT reaches this structure both by itself and after a learned potential has taken the relaxation's first steps. No distortion of lower symmetry was looked for, except any that an order of spins or orbitals brings, so the crystal may be unstable against one.", "Its volume ends 11% smaller than in the measured structure from which it began. The calculation leaves out thermal and zero-point expansion.", "The strongest bonds, judged by their lengths, form separate C₁₇H₁₆N₂ groups, and the shortest contact between those is H–H at 2.16 Å. Between atoms other than H it is C–C at 3.38 Å.", "No moments survive from a start with parallel spins.", "The band gap is direct, at the zone-boundary point k = (0, 0, 1). Here k is in the reciprocal axes of the conventional cell."]}, "run_times": {"relaxation_and_ground_state": ["The learned potential PET-MAD, first guess at the structure, which DFT may not use (70 atoms): 25 s on 4 vCPUs (AMD EPYC).", "r²SCAN+rVV10 single point, 2 runs (70 atoms, 16 k-points, spin-polarised): 9 to 11 s each on 16 vCPUs.", "r²SCAN+rVV10 relaxation, 3 runs (70 atoms): from 12 s (2×2×2 k-mesh, 9 steps) to 40 s (16 k-points, 10 steps) on 16 vCPUs (Intel Xeon), summing to 76 s.", "r²SCAN+rVV10 single point with band energies, 2 runs (70 atoms, 16 k-points): 21 s (bands at 25 k-points) and 26 s (bands at 39 k-points) on 16 vCPUs (Intel Xeon).", "Together these used 40 vCPU-minutes."]}}